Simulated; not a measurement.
{"formula": "Y2RuGa8", "space_group": "P4/mmm", "property": "Mössbauer parameters", "of": {"nucleus": "99Ru"}, "method": {"name": "r²SCAN", "program": "dft", "known_error": "In our tests its isomer shifts missed 11 measured ones by 0.06 mm/s on average, of a range of 1.9."}, "notes": ["The parameters are for atoms at rest. Velocities are for the γ ray of 89.4 keV. The coupling is eQVzz, for the excited level's tabulated quadrupole moment Q of +231 mb (Stone, IAEA, INDC(NDS)-0833, 2021).", "The isomer shift is against Ru metal, from the density at the nucleus by a straight line that is fitted to the measured shifts of 11 sites. Four of those are complex ions, which we calculated in salts of our own choice. We haven't compared this nucleus's calculated couplings with measured ones."], "values": {"sites": {"Ru": {"isomer_shift_mm_per_s": -0.34, "quadrupole_coupling_mm_per_s": -0.1, "Vzz_1e21_V_per_m2": -1.25, "asymmetry": 0, "Vzz_axis": "along c"}}}, "structure": {"cell": {"a": 4.259, "c": 11.164}, "sites": [["Y", "2g", 0, 0, 0.3081], ["Ru", "1a", 0, 0, 0], ["Ga", "2e", 0, 0.5, 0.5], ["Ga", "2h", 0.5, 0.5, 0.3051], ["Ga", "4i", 0, 0.5, 0.1199]], "relaxed_in": "r²SCAN", "starting_structure": "a calculated one from the Alexandria database"}, "ground_state": {"method": "r²SCAN", "program": "dft", "energy_above_hull_meV_per_atom": 45, "magnetic_order": "none"}, "notes_on_the_results": {"notes": ["By Löwdin's projections, Ru's d orbitals hold 7.60 electrons, and dxy + dx²−y² − (dxz + dyz)/2 − dz² is +0.02, with z along the axis of Vzz. These counts move charge from anions to cations, so they compare only between sites with like neighbours, and to about 0.03 electron. A positive imbalance makes Vzz more positive, but uneven p orbitals, which aren't counted, often outweigh it."]}, "run_times": {"this_property": ["r²SCAN single point with electric field gradients (11 atoms, 968 k-points): 14 s on 16 vCPUs (AMD EPYC).", "r²SCAN single point with electric field gradients (11 atoms, 432 k-points): 19 s on 4 vCPUs (AMD EPYC).", "r²SCAN single point (11 atoms, 432 k-points): 27 s on 4 vCPUs (AMD EPYC).", "Together these used 6.8 vCPU-minutes."]}}